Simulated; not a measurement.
{"formula": "Sr2TiO3F2", "space_group": "P4/nmm", "property": "band gap", "method": {"name": "HSE06, without phonons or spin–orbit coupling, but for the values that name the coupling", "program": "dft", "known_error": "In our tests on 25 oxides of early transition metals to which it gave 2 to 4 eV, HSE06 missed the measured gap, mostly an edge of absorption, by 0.4 eV on average, and was usually too wide."}, "structure": {"origin_choice": 2, "cell": {"a": 3.778, "c": 15.689}, "sites": [["Sr", "2c", 0.25, 0.25, 0.0967], ["Sr", "2c", 0.25, 0.25, 0.3966], ["Ti", "2c", 0.25, 0.25, 0.7371], ["O", "2c", 0.25, 0.25, 0.8483], ["O", "4f", 0.75, 0.25, 0.2948], ["F", "2a", 0.75, 0.25, 0], ["F", "2c", 0.25, 0.25, 0.5566]], "relaxed_in": "r²SCAN", "starting_structure": "a calculated one from the Materials Cloud three-dimensional crystals database, as copied in the data set Massive Atomic Diversity"}, "values": {"band_gap_eV": 3.96, "gap_type": "indirect", "valence_top_at": "A", "conduction_bottom_at": "Γ", "least_direct_gap_eV": 4.71, "least_direct_gap_at": "Z", "band_gap_with_spin_orbit_eV": 3.96}, "measured": ["Measured: band gap 3.36 eV (powder, 295 K, diffuse reflectance)."], "ground_state": {"method": "r²SCAN", "program": "dft", "energy_above_hull_meV_per_atom": 75, "band_gap_eV": 2.72, "magnetic_order": "none"}, "notes_on_the_results": {"notes": ["Spin–orbit coupling doesn't change the gap in r²SCAN on this structure, and so is taken not to change HSE06's."]}, "run_times": {"this_property": ["HSE06 single point with band energies (16 atoms, 36 k-points, bands at 2 k-points): 47 s on 16 vCPUs (AMD EPYC).", "r²SCAN+SOC single point with band energies (16 atoms, 36 k-points, with a search for the band edges): 1.7 min on 16 vCPUs (AMD EPYC).", "Together these used 39 vCPU-minutes.", "Of these, the runs added for a study of the band edges with spin–orbit coupling used 27 vCPU-minutes."]}}